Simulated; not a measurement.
{"formula": "Rb2O", "space_group": "Fm-3m", "property": "dielectric response", "method": {"name": "r²SCAN perturbation theory for the field, and r²SCAN+rVV10 finite displacements for the vibrations, at 0 K", "program": "dft", "known_error": "In our tests against measurements, in r²SCAN, electronic permittivities of main-group and closed-shell compounds were typically 4% too high (65 crystals), and static ones under 20 were 4% off (85, mostly measured at room temperature)."}, "notes": ["The indices and the reflectance, at normal incidence, hold well below the gap and above the vibrations, and the polarisability is by Clausius and Mossotti's relation.", "The listed frequencies are harmonic, at Γ and transverse, with each degenerate set given once. Stability away from Γ wasn't calculated.", "The remaining notes are on the crystal's structure and ground state.", "The gap in r²SCAN+rVV10 is typically 20 to 30% too narrow, by our tests."], "values": {"static_permittivity": 8.84, "electronic_permittivity": 3.25, "ionic_permittivity": 5.59, "refractive_index": 1.8, "principal_refractive_indices": [1.802, 1.802, 1.802], "birefringence": 0.0, "reflectance_below_the_gap": 0.082, "electronic_polarisability_Å3_per_formula_unit": 7.66, "static_permittivity_tensor": [[8.84, 0, 0], [0, 8.84, 0], [0, 0, 8.84]], "electronic_permittivity_tensor": [[3.25, 0, 0], [0, 3.25, 0], [0, 0, 3.25]], "born_charges_e": [{"site": "Rb", "mean": 1.06}, {"site": "O", "mean": -2.12}], "infrared_active_frequencies_cm-1": [190], "permittivity_that_each_adds": [5.59], "other_optical_frequencies_cm-1": [113], "highest_polar_longitudinal_frequency_cm-1": 314}, "structure": {"cell": {"a": 6.691}, "sites": [["Rb", "8c", 0.25, 0.25, 0.25], ["O", "4a", 0, 0, 0]], "relaxed_in": "r²SCAN+rVV10", "starting_structure": "a measured one from the Crystallography Open Database"}, "ground_state": {"method": "r²SCAN+rVV10", "program": "dft", "energy_above_hull_meV_per_atom": 0, "magnetic_order": "none"}, "notes_on_the_results": {"notes": ["The ions' part of the static permittivity comes from the vibration at 190 cm⁻¹, whose kinetic energy is 91% O.", "The lowest optical vibration's kinetic energy is 100% Rb, and the highest one's 91% O.", "The structure's symmetry forbids piezoelectricity."]}, "run_times": {"this_property": ["r²SCAN+rVV10 finite-difference Γ-point phonons with their ground state (3 atoms, 6×6×6 k-mesh): 11 s on 4 vCPUs (AMD EPYC).", "r²SCAN DFPT permittivity and Born charges with their ground state (3 atoms, 6×6×6 k-mesh, further k-points of its own for the field's response): 7 s on 4 vCPUs (AMD EPYC).", "Together these used 72 vCPU-seconds."]}}